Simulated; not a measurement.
{"what": "Modifying a surface, as before an etch: added N, on bare Al(110)", "coverage": "6 N atoms in the cell, which is 6.7 per nm², or 3/4 for each (1×1) cell of the unreconstructed face", "series": "The coverage changes, through 1, 2, 4, 6, 8, 12 and 16 in the cell.", "method": "Plane-wave PAW DFT in our DFT code, with a smooth cutoff centred on 570 eV, a shifted 3×4 mesh, a dipole correction, and Gaussian smearing of 0.2 eV, extrapolated to zero. Slabs and gases were relaxed in r²SCAN+rVV10. RPBE and rev-vdW-DF2 are single points on the r²SCAN+rVV10 structures and lattice, and of those only rev-vdW-DF2 has dispersion. The cell keeps the untreated lattice, so a modified layer can be strained. Energies have no zero-point, thermal or spin–orbit terms, and none is a barrier. Each slab's energy had a search for lower electronic states, spin-polarised ones included. Each gas is the lowest of a few shapes, in each functional's own lowest spin, which needn't be the measured ground state.", "starting_surface": "Al₆₄, over 90.0 Å². The slab was cut from the bulk crystal, with 8 atomic layers. The lowest 3 are held at the bulk's places.", "search": "Basin hopping with short anneals, on the learned potentials PET-MAD-XS and PET-MAD-S (1.6), which have no spin, tried 5,843 structures, with the added atoms on the surface, in its bonds and beneath it. From the lowest, 200 more were tried on another learned potential. The lowest structures at a lower coverage (repeated at other sites) and with other added elements were also tried here, first on a learned potential. The surface's own atoms could move, but none was added or lost. A structure didn't count if a molecule had come off, if two like added atoms had bonded, if one lay among the held atoms, or if it stood over 6 Å above the starting top. DFT calculated 20 of them and relaxed 8, with PET-MAD-S choosing the optimiser's steps. DFT ranked them without spin, apart from the few that had a search for lower states. The lowest in this cell needn't be the real surface's form, nor one that it can reach.", "known_errors": "This kind's check against measurements passed for structures, and missed for energies and levels. In r²SCAN+rVV10, 25 bond lengths of adatoms on metals, Si and Ge were off by a mean 1.3% (0.03 Å), and the commonest site was right in all 30 layers, though for I on Ni(100) the lowest structure was a rebuilt one, and not the measured overlayer. It overbound H, O, Cl and I on metals by a mean 12% of the bond to the free atom (0.41 eV in 14 cases, against a mark of 8%), and by 28% in the four with a halogen. On those 14, rev-vdW-DF2 erred by 12% and RPBE by 5%. They take the lowest calculated coverage, which can be below the measured one. In r²SCAN+rVV10, eight changes of a work function, ionisation energy or electron affinity were off by a mean 38% (0.51 eV, against a mark of 25%), and 11 of 12 measured signs were right. The largest error was 87% (2.6 eV), for O on diamond, where the search found a rebuilt layer that the real surface needn't have. Against nine measured enthalpies of reactions among main-group gases, the bare electronic energies were off by a mean 2% (0.16 eV) in r²SCAN+rVV10, 8% in RPBE, 5% in rev-vdW-DF2 and 2% in HSE06. Against four of tungsten's fluorides, which also lack spin–orbit coupling, r²SCAN+rVV10 overbound by a mean 7% (0.9 eV). Removal energies haven't been checked against measurements, and aren't etch rates. They can jump by several eV between coverages, with how well the hole heals. Of about 1,600 whose remaining atoms another calculation also reached, a fifth were over 10% lower with the rest in its lowest known form. RPBE's removal energies can be far below the others'. In one test each on Si, TiN and HfO₂, relaxing the slabs in RPBE at its own volume raised them by 1, 5 and 19% (up to 0.65 eV), which closed under a fifth of that difference. A second search, twice as hard and from another seed, ended over 0.05 eV a cell above or below the first in 3 of 78 plain overlayers, and in 33 of 76 rebuilt layers. Those 33 differed by a median 3% of the mean reaction energy (0.04 eV), and four by over 10%. On the same structures and one k-point, VASP differed from our DFT code by a mean 0.7% in both 173 reaction energies (0.01 eV) and 100 removal energies (0.03 eV). Lower structures can still have been missed. A rebuilt layer's shift of levels depends on the structure that its search ended in, which all the methods share. In 76 such layers a second search moved it by a mean 22% (0.24 eV) in r²SCAN+rVV10, and by up to 2 eV, with a change of sign. It moved 78 plain overlayers' shifts by a mean 4%, and seven of those by 0.05 to 0.5 eV.", "lowest_structure_in_r²SCAN+rVV10": "Back bonds broken in the cell: 11. Added atoms that lie beneath a neighbour: 4. Atoms other than H, N, O, S and halogens that lie over 1.2 Å from the starting places that they best match: 1 Al (up to 1.4 Å).", "reaction_energies_eV (negative is downhill)": [{"reaction": "1/2 N₂(g) → N(surface)", "mean_from_the_starting_surface": {"r²SCAN+rVV10": -1.93, "RPBE": -1.18, "rev-vdW-DF2": -1.79}, "methods_on_its_sign": "they agree", "mean_from_4_to_6_in_the_cell": {"r²SCAN+rVV10": -2.29, "RPBE": -1.45, "rev-vdW-DF2": -2.12}}, {"reaction": "N(g) → N(surface)", "mean_from_the_starting_surface": {"r²SCAN+rVV10": -6.72, "RPBE": -6.24, "rev-vdW-DF2": -6.94}, "methods_on_its_sign": "they agree"}, {"reaction": "NH₃(g) → N(surface) + 3/2 H₂(g)", "mean_from_the_starting_surface": {"r²SCAN+rVV10": -0.93, "RPBE": -0.37, "rev-vdW-DF2": -0.94}, "methods_on_its_sign": "they agree"}], "taking_off_an_atom": {"about": "The energy to take one atom of the surface into the gas, alone or with ligands from within 5 Å. PET-MAD-S ranked up to 12 unlike atoms that have enough within that reach, mostly with only their own and the nearest others, and DFT relaxed what the easiest of those left behind. That had no further search, so each value is an upper bound on its reaction's energy in this cell. A lone atom was taken from a modified site. Bonds and moves are net changes, since a like atom can drop into the hole. Only these products were tried.", "from_this_surface": [{"leaves_as": "Al(g)", "its_unpaired_electrons_in_r²SCAN+rVV10": 1, "energy_eV": {"r²SCAN+rVV10": 4.27, "RPBE": 3.51, "rev-vdW-DF2": 3.82}, "methods_on_the_sign": "they agree", "bonds_cut": {"Al–Al": 7}, "atoms_tried": 6, "largest_move_of_the_rest_Å": 0.3}], "from_the_starting_surface": [{"leaves_as": "Al(g)", "its_unpaired_electrons_in_r²SCAN+rVV10": 1, "energy_eV": {"r²SCAN+rVV10": 3.92, "RPBE": 3.27, "rev-vdW-DF2": 3.48}, "methods_on_the_sign": "they agree", "bonds_cut": {"Al–Al": 7}, "atoms_tried": 3, "largest_move_of_the_rest_Å": 0.09}]}, "the_modified_layer": {"about": "All in r²SCAN+rVV10, as means over each group. For the surface's own atoms, two numbers are the values before and after the modification. Bonds are judged by distance. A back bond joins two of the starting surface's atoms, other than H and terminal groups, and counts as broken once it's 25% longer or another atom has gone into it. ICOHP (more negative for a stronger covalent bond, and not a bond energy) and the bond order ICOBI come from our DFT code's own, still provisional projection, and compare only between bonds of the same elements. Bader's charges are left out where their basins are in doubt. Löwdin's depend on the projection, and show only trends.", "added_atoms": [{"atoms": "4 N, bonded to 4 Al, with at least one of those over 0.6 Å above it", "height_over_those_Å": 0.08, "Bader_charge_e": -2.53, "Löwdin_charge_e": -1.01, "N–Al": {"length_Å": 1.884, "range_Å": [1.84, 1.95], "ICOHP_eV": -5.22, "ICOBI": 0.57}}, {"atoms": "2 N, bonded to 3 Al", "height_over_those_Å": 0.64, "Bader_charge_e": -2.38, "Löwdin_charge_e": -1.02, "N–Al": {"length_Å": 1.815, "range_Å": [1.8, 1.86], "ICOHP_eV": -6.57, "ICOBI": 0.8}}], "lowest_and_highest_added_atom_over_the_starting_top_Å": [-0.97, 1.18], "mean_distance_to_the_nearest_like_added_atom_Å": {"N": 2.89}, "the_surface's_atoms": [{"atoms": "6 Al, bonded to 1 N of the added atoms", "rise_Å": -0.03, "Bader_charge_e": [0.04, 0.68], "change_of_Löwdin_charge_e": 0.3, "back_bonds_an_atom": {"before": 11.3, "kept": 10.0, "broken": 1.3}, "kept_back_bonds": {"to": "Al", "length_Å": [2.819, 2.841], "ICOHP_eV": [-1.75, -1.64], "ICOBI": [0.25, 0.219]}}, {"atoms": "3 Al, bonded to 2 N of the added atoms", "rise_Å": 0.02, "Bader_charge_e": [-0.02, 1.49], "change_of_Löwdin_charge_e": 0.67, "back_bonds_an_atom": {"before": 8.3, "kept": 8.3}, "kept_back_bonds": {"to": "Al", "length_Å": [2.801, 2.916], "ICOHP_eV": [-2.03, -1.22], "ICOBI": [0.324, 0.157]}}, {"atoms": "2 Al, bonded to 3 N of the added atoms", "rise_Å": 0.48, "Bader_charge_e": [-0.07, 2.25], "change_of_Löwdin_charge_e": 0.88, "back_bonds_an_atom": {"before": 7.0, "kept": 5.0, "broken": 2.0}, "kept_back_bonds": {"to": "Al", "length_Å": [2.794, 2.882], "ICOHP_eV": [-2.33, -1.18], "ICOBI": [0.389, 0.153]}}, {"atoms": "1 Al, bonded to 4 N of the added atoms", "rise_Å": 1.3, "Bader_charge_e": [0.07, 2.5], "change_of_Löwdin_charge_e": 1.1, "back_bonds_an_atom": {"before": 11.0, "kept": 4.0, "broken": 7.0}, "kept_back_bonds": {"to": "Al", "length_Å": [2.776, 2.775], "ICOHP_eV": [-2.09, -0.85], "ICOBI": [0.334, 0.067]}}], "broken_back_bonds_in_the_cell": 11}, "levels_eV": {"work_function_before_and_after": {"r²SCAN+rVV10": [4.18, 4.47], "RPBE": [4.03, 4.26], "rev-vdW-DF2": [4.26, 4.52]}, "its_change": {"r²SCAN+rVV10": 0.29, "RPBE": 0.23, "rev-vdW-DF2": 0.26}}, "other_structures": {"others_that_r²SCAN+rVV10_relaxed_to_within_0.01_to_0.2_eV_a_cell": 1, "some_with_other_sites_or_bonds (which needn't be the next lowest)": [{"r²SCAN+rVV10_energy_above_this_one_eV_a_cell": 0.28, "added_atoms": "3 N bonded to 3 Al; 3 N bonded to 4 Al, with at least one of those over 0.6 Å above it. Broken bonds of the surface's own: 8."}, {"r²SCAN+rVV10_energy_above_this_one_eV_a_cell": 2.81, "added_atoms": "4 N bonded to 3 Al; 2 N bonded to 4 Al. Broken bonds of the surface's own: 0."}]}, "structure": {"about": "Relaxed in r²SCAN+rVV10, in Cartesian Å, and without its 40 deepest atoms.", "cell": [[11.281, 0.0, 0.0], [0.0, 7.977, 0.0], [0.0, 0.0, 29.0]], "added": ["N 7.05 0.13 13.00", "N 7.05 3.31 12.29", "N 8.55 5.88 11.46", "N 5.55 5.88 11.46", "N 5.54 0.90 10.85", "N 8.57 0.90 10.85"], "others": ["Al 8.62 7.57 12.29", "Al 5.48 7.57 12.29", "Al 0.09 7.87 12.00", "Al 2.73 7.87 12.00", "Al 8.63 4.09 11.93", "Al 5.47 4.08 11.93", "Al 2.75 3.85 11.90", "Al 0.07 3.85 11.90", "Al 7.05 1.55 11.79", "Al 1.41 5.92 10.60", "Al 1.41 1.87 10.55", "Al 4.15 2.05 10.45", "Al 9.95 2.05 10.45", "Al 4.03 5.95 10.38", "Al 10.07 5.95 10.38", "Al 7.05 5.87 10.33", "Al 5.67 0.17 9.11", "Al 8.43 0.17 9.11", "Al 0.02 7.96 9.05", "Al 2.80 7.96 9.05", "Al 2.79 3.96 9.02", "Al 0.03 3.96 9.02", "Al 5.64 3.89 8.92", "Al 8.46 3.89 8.92"]}, "run_times": ["r²SCAN+rVV10 relaxation of the starting surface in our DFT code, with other functionals' single points (64 atoms): 290 s on 16 vCPUs (AMD EPYC).", "r²SCAN+rVV10 relaxations of a gas in our DFT code, with other functionals' single points, 5 runs (1 to 4 atoms): 29 to 1,029 s each on 8 vCPUs (AMD EPYC, Intel Xeon).", "relaxations with the treatment undone, on the learned potential PET-MAD-S (1.6): 38 s on 32 vCPUs (Intel Xeon).", "r²SCAN+rVV10 relaxations of the surfaces that products leave behind, in our DFT code, with other functionals' single points, 2 runs (63 to 69 atoms): 218 to 539 s each on 32 vCPUs (AMD EPYC).", "basin hopping on the learned potentials PET-MAD-XS and PET-MAD-S (1.6), 2 runs (70 atoms): 666 to 727 s each on 16 vCPUs (AMD EPYC).", "random changes to structures, with no calculation: 7 s on 4 vCPUs (Intel Xeon).", "relaxations with a learned potential, and not DFT, 3 runs (70 atoms): 1 to 25 s each on one shared H100.", "r²SCAN+rVV10 relaxations of a coverage's candidates in our DFT code, with other functionals' single points (70 atoms): 1,895 s on 32 vCPUs (Intel Xeon)."]}